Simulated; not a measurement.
{"formula": "Pr3AlN", "space_group": "Pm-3m", "property": "plasma frequency and Fermi velocity", "method": {"name": "r²SCAN+rVV10", "program": "Our DFT code and BoltzTraP2 26.3.1", "known_error": "In our tests on 28 metals, its plasma frequencies missed the measured ones by 13% in the median and were mostly too high, most of all in the magnets Fe and FeSn, at 1.7 and 2.6 times the measured."}, "notes": ["BoltzTraP2 interpolated the bands from 84 irreducible k-points. The sums over the Fermi surface are at 300 K, without spin–orbit coupling. The plasma frequency is Drude's, unscreened. All electrons are taken to have one mean free path λ, which isn't calculated. Correlations that make electrons heavier are left out.", "The remaining notes are on the crystal's structure and ground state.", "Pr is calculated as trivalent, with its 4f electrons held in the core, so their moment and levels are left out. Its PAW file is pslibrary's, regenerated with an added f projector that was set by agreement with VASP."], "values": {"plasma_frequency_eV": 3.3, "rms_fermi_velocity_1e5_m_per_s": 5.5, "resistivity_times_mean_free_path_1e-16_ohm_m2": 24.9}, "structure": {"cell": {"a": 5.028}, "sites": [["Pr", "3c", 0, 0.5, 0.5], ["Al", "1a", 0, 0, 0], ["N", "1b", 0.5, 0.5, 0.5]], "relaxed_in": "r²SCAN+rVV10", "starting_structure": "a calculated one from the Materials Project"}, "ground_state": {"method": "r²SCAN+rVV10", "program": "our DFT code", "energy_above_hull_meV_per_atom": 0, "magnetic_order_without_4f_moments": "none"}, "run_times": {"this_property": ["Our DFT code, r²SCAN+rVV10 single point with band energies, 2 runs (5 atoms, 500 k-points): 7 s (bands at 35 k-points) and 7 s (bands at 84 k-points) on 4 vCPUs (AMD EPYC).", "Our DFT code, r²SCAN+rVV10 single point with band energies (5 atoms, 500 k-points, bands at 320 k-points): 7 s on 16 vCPUs (AMD EPYC).", "BoltzTraP2, band interpolation and Boltzmann transport, 2 runs (5 atoms, 5 bands): 3 s (35 irreducible k-points) and 3 s (84 irreducible k-points) on 4 vCPUs (Intel Xeon).", "Together these used 3.2 vCPU-minutes."]}}